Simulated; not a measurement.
{"formula": "CdAl2Te4", "space_group": "I-4", "property": "point defect", "of": {"defect": "Cd vacancy"}, "method": {"name": "HSE06 supercell at one k-point, with the atoms held where r²SCAN+rVV10 left them after a search in PBEsol, and corrected for its size", "program": "VASP 6.6.1, with our DFT code for the band gap and the permittivities, and pydefect 0.10.1 for the correction", "known_error": "This sort of defect wasn't checked systematically, but donors' levels deeper than 0.1 eV were 0.3 eV from measured ones on average, and anion vacancies' 0.5 eV; it binds localised holes less deeply than our study in r²SCAN, by up to 2 eV in the widest gaps."}, "notes": ["Charges from +4 to −2 were calculated, in a supercell of 56 atoms whose images lie 12.4 Å apart. There, at one mean-value k-point, away from Γ, VASP relaxed 31 defect structures with PBEsol, and then, with r²SCAN+rVV10, the best at each charge that the defect held. A relaxation stops, often at its first step in the second functional, once it is predicted to gain under 4 meV more in the first or 8 meV in the second, and that gain is counted. One that runs out of steps may have up to 50 meV left. The size correction (after Kumagai and Oba) uses a static permittivity of 9.5 to 9.6 by axis.", "The remaining notes are on the crystal's structure and ground state.", "The gap in r²SCAN+rVV10 is typically 20 to 30% too narrow, by our tests.", "With spin–orbit coupling a gap in r²SCAN+rVV10 is usually too narrow, so it needn't be nearer the real one than the gap without."], "caution": "Some of these results are doubtful; see the notes after them.", "structure": {"cell": {"a": 6.193, "c": 11.782}, "sites": [["Cd", "2a", 0, 0, 0], ["Al", "2b", 0, 0, 0.5], ["Al", "2c", 0, 0.5, 0.25], ["Te", "8g", 0.2261, 0.2455, 0.6378]], "relaxed_in": "r²SCAN+rVV10", "starting_structure": "a calculated one from the Materials Project"}, "values": {"host_band_gap_eV": 2.57, "stable_charges": [2, 0, -1, -2], "further_charges_may_be_stable": true, "transition_levels": [{"charges": "+2/0", "above_valence_band_eV": 0.16, "below_conduction_band_eV": 2.42}, {"charges": "0/-1", "above_valence_band_eV": 0.56, "below_conduction_band_eV": 2.01}, {"charges": "-1/-2", "above_valence_band_eV": 0.9, "below_conduction_band_eV": 1.67}]}, "ground_state": {"method": "r²SCAN+rVV10", "program": "our DFT code", "energy_above_hull_meV_per_atom": 0, "magnetic_order": "none"}, "notes_on_the_results": {"notes": ["VASP then ran HSE06 on six of the defect's structures and on the perfect cell, with the atoms held. Those are the states that were stable in r²SCAN or might become so, and the hybrid hasn't tested any other charge. The valence-band top is the perfect cell's highest level, moved by r²SCAN's step from its k-point to the true top, and the gap of 2.6 eV is HSE06's by our DFT code. These values leave out spin–orbit coupling, which narrows the ground state's gap by 0.26 eV.", "As the Fermi level rises through the gap, the defect's charge goes from +2 to 0, then −1, then −2. (+2/0) lies 0.16 eV above the valence-band top and 2.42 eV below the conduction-band bottom. It takes more than one electron at once, and there the charge +1 lies at most 0.16 eV higher (which is what a free hole adds to the charge of 0), so the size of any negative U isn't known. (0/−1) lies 0.56 eV above the valence-band top and 2.01 eV below the conduction-band bottom. (−1/−2) lies 0.90 eV above the valence-band top and 1.67 eV below the conduction-band bottom.", "Counting from the valence-band top, the study from r²SCAN+rVV10's energies, in the same gap, has (+2/−1) unsettled at 0.14 eV; (−1/−2) at 1.06 eV. That study's energy at a charge of −1 isn't plain r²SCAN's, whose self-interaction tends to spread a carrier. The trapped hole's energy is taken from its orbital, as calculated in the same structure without that carrier. Not all of that study's levels are settled.", "At a charge of −2, its 4 nearest Te (at first 2.83 Å away) move about 0.25 Å inwards. At a charge of −1, with one unpaired electron and 74% of the atoms' spin on two Te, its 4 nearest Te (at first 2.83 Å away) move by 0.2 to 0.6 Å inwards. At a charge of 0, with two unpaired electrons and 76% of the atoms' spin on four Te, its 4 nearest Te (at first 2.83 Å away) move by 0.1 to 0.5 Å inwards. At a charge of +2, one Te atom nearby moves 3.4 Å, into the empty site, and then has 3 Te at 2.86 to 2.97 Å.", "With self-interaction taken out, the study in r²SCAN traps a hole 1.06 eV from the valence-band top, at a charge of −1. Methods can differ by half an eV or more on such a carrier, even on one structure.", "At a charge of 0 or above, the vacancy's holes can bond the anions around it in many ways. So further starting structures brought those anions together, or moved one towards the empty site. The most promising new structures, if any, were also relaxed in r²SCAN+rVV10, and count where it finds them clearly lower. A still lower one isn't ruled out. That near the valence-band top, and at so high a charge, (+2/0) may not lie in the gap at all, given the error of the correction for the cell's size.", "Each charge's spin was chosen at a k-point that splits degenerate levels, and in PBEsol unless another came close there, so a higher one may be the true one. At a charge of +2 it has in effect become Te on Cd's site beside a vacancy of Te. No barrier to that change was calculated, so a plain vacancy may persist, with other levels. Only the nearest neighbours are listed, so longer bonds may be left out.", "The study in r²SCAN has these doubts, which the hybrid hasn't tested. With the Fermi level at the valence-band top, Al on Cd's site and a distant vacancy of Al together cost 1.3 eV less, so there this vacancy may turn into such a pair.", "HSE06 often makes so wide a gap too narrow, by a few tenths of an eV or, in the widest, by over 2 eV, so levels may lie further from one edge or both than is given, and one just inside the true gap may be missed."]}, "run_times": {"this_property": ["Our DFT code, r²SCAN single point, 2 runs (7 atoms): 9 s (4×4×4 k-mesh) and 17 s (200 k-points) on 4 vCPUs (AMD EPYC).", "Our DFT code, r²SCAN single point with band energies, 2 runs (7 atoms, 4×4×4 k-mesh): 11 s (bands at 26 k-points) and 18 s (bands at 62 k-points) on 4 vCPUs (AMD EPYC).", "Our DFT code, HSE06 single point with band energies (7 atoms, 4×4×4 k-mesh, bands at 2 k-points): 56 s on 16 vCPUs (AMD EPYC).", "Our DFT code, r²SCAN single point with band energies (7 atoms, 75 k-points, bands at 4 k-points): 9 s on 4 vCPUs (Intel Xeon 6975P-C).", "Our DFT code, r²SCAN DFPT Γ-point phonons, permittivity and Born charges with their ground state (7 atoms, 75 k-points, 7×7×7 k-mesh for the density and further k-points of its own for the field's response): 2.2 min on 4 vCPUs (AMD EPYC 9R45).", "pydefect, finite-size charge corrections, 43 runs: 2 to 5 s each on 4 vCPUs, summing to 1.7 min.", "Its runs, timed or not, include those on the perfect crystal, and the semilocal search for the defect's structures."]}}